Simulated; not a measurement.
{"formula": "Nb2P4O15", "space_group": "P2_1", "property": "point defect", "of": {"defect": "O vacancy", "site": ["O", "2a", 0.4818, 0.7692, 0.7213]}, "method": {"name": "DD-RSH-CAM supercell at one k-point, with the atoms held where r²SCAN left them after a search in PBEsol, and corrected for its size", "program": "VASP 6.6.1, with our DFT code for the band gap and the permittivities, and pydefect 0.10.1 for the correction", "known_error": "Seven anion vacancies' levels were 0.2 eV from measured ones on average."}, "notes": ["VASP then ran DD-RSH-CAM on four of the defect's structures and on the perfect cell, with the atoms held. Those are the states that were stable in r²SCAN or might become so, and the hybrid hasn't tested any other charge. The valence-band top is the perfect cell's highest level, moved by r²SCAN's step from its k-point to the true top, and the gap of 7.9 eV is DD-RSH-CAM's by our DFT code. DD-RSH-CAM's share of exact exchange falls from 100% at short range to 35% at long range, which is the inverse of the crystal's electronic permittivity, and is half way between at 0.4 Å. Where a band edge is made of d levels whose shell isn't full, DD-RSH-CAM's gap can be far too wide: by 1 to 3 eV in the monoxides from MnO to NiO (Liu et al., 2020, J. Phys.: Condens. Matter 32, 015502). In our tests it is 0.7 eV too wide in TiO₂, whose shell is empty, and in LiCoO₂, whose cobalt has no moment, it is 6.5 eV where HSE06 gives 4.2.", "Only the nearest neighbours are listed, so longer bonds may be left out.", "The remaining notes are on the crystal's structure and ground state.", "In a wide-gap oxide of Ti, V, Nb, Ta, Mo or W, the gap in r²SCAN is typically 0 to 15% below the measured edge of absorption, by our tests."], "caution": "Some of these results are doubtful; see the notes after them.", "structure": {"cell": {"a": 8.435, "b": 6.649, "c": 10.951, "beta": 105.79}, "sites": [["Nb", "2a", 0.1961, 0, 0.4017], ["Nb", "2a", 0.2158, 0.9766, 0.8975], ["P", "2a", 0.1732, 0.6731, 0.1432], ["P", "2a", 0.1901, 0.2971, 0.6577], ["P", "2a", 0.413, 0.6149, 0.6113], ["P", "2a", 0.4163, 0.3512, 0.1456], ["O", "2a", 0.0153, 0.5566, 0.094], ["O", "2a", 0.0355, 0.4152, 0.5983], ["O", "2a", 0.1606, 0.2149, 0.3159], ["O", "2a", 0.1707, 0.809, 0.7769], ["O", "2a", 0.1735, 0.809, 0.2534], ["O", "2a", 0.1993, 0.2271, 0.7909], ["O", "2a", 0.2193, 0.1273, 0.5739], ["O", "2a", 0.2218, 0.7826, 0.0376], ["O", "2a", 0.2815, 0.7108, 0.5113], ["O", "2a", 0.3089, 0.1986, 0.0661], ["O", "2a", 0.319, 0.5193, 0.1975], ["O", "2a", 0.3451, 0.4425, 0.6823], ["O", "2a", 0.4463, 0.0215, 0.4294], ["O", "2a", 0.464, 0.957, 0.9143], ["O", "2a", 0.4818, 0.7692, 0.7213]], "relaxed_in": "r²SCAN", "starting_structure": "a calculated one from the Materials Project"}, "values": {"host_band_gap_eV": 7.9, "stable_charges": [2, 1, 0], "further_charges_may_be_stable": true, "transition_levels": [{"charges": "+2/+1", "above_valence_band_eV": 4.4, "below_conduction_band_eV": 3.5}, {"charges": "+1/0", "above_valence_band_eV": 6.44, "below_conduction_band_eV": 1.45}]}, "ground_state": {"method": "r²SCAN", "program": "our DFT code", "energy_above_hull_meV_per_atom": 15, "magnetic_order": "none"}, "notes_on_the_results": {"notes": ["Charges from +2 to 0 were calculated, in a supercell of 84 atoms whose images lie 10.7 Å apart. There, at one mean-value k-point, away from Γ, VASP relaxed ten defect structures with PBEsol, and then, with r²SCAN, the best at each charge that the defect held. A relaxation stops, often at its first step in the second functional, once it is predicted to gain under 4 meV more in the first or 8 meV in the second, and that gain is counted. One that runs out of steps may have up to 50 meV left. The size correction (after Kumagai and Oba) uses a static permittivity of 6.6 to 8.3 by axis. Of three sites it is on the one that is lowest at a charge of +2, by 0.47 and 4.07 eV in PBEsol. Its other charges were started only there, and on another site its levels may differ. Of the 30 sites that O has, only three were calculated.", "As the Fermi level rises through the gap, the defect's charge goes from +2 to +1, then 0. (+2/+1) lies 4.40 eV above the valence-band top and 3.50 eV below the conduction-band bottom. (+1/0) lies 6.44 eV above the valence-band top and 1.45 eV below the conduction-band bottom. No negative state was found to be stable in the gap.", "Counting from the valence-band top, the study from r²SCAN's energies, in HSE06's gap of 5.3 eV, has (+2/+1) at 3.15 eV; (+1/0) unsettled at 4.21 eV. That puts (+2/+1) 2.19 eV below HSE06's conduction-band bottom. That study's energy at a charge of +1 isn't plain r²SCAN's, whose self-interaction tends to spread a carrier. The trapped electron's energy is taken from its orbital, as calculated in the same structure without that carrier.", "At a charge of +2, one O atom nearby moves 1.7 Å, to lie between two empty sites, and then has 1 P at 1.58 Å and 1 Nb at 2.03 Å, while 2 other O atoms move 1.1 to 1.2 Å. At a charge of +1, with one unpaired electron and 96% of the atoms' spin on one Nb, one O atom nearby moves 1.7 Å, to lie between two empty sites, and then has 1 P at 1.58 Å and 1 Nb at 2.03 Å, while 2 other O atoms move 1.1 to 1.4 Å. At a charge of 0, its 2 nearest P (at first 1.57 Å away) move by 0.2 to 0.5 Å inwards.", "At a charge of +1, DD-RSH-CAM leaves a force of 2.6 eV/Å, net of any in the perfect cell, on an atom, so that state might gain up to some tenths of an eV by relaxing. With self-interaction taken out, the study in r²SCAN traps an electron 2.19 eV from the conduction-band bottom, at a charge of +1. Methods can differ by half an eV or more on such a carrier, even on one structure.", "No run was made at a negative charge, since the search stops where PBEsol shows no level of the defect's own for more electrons, so such a state isn't ruled out.", "The remaining notes are on the crystal's structure and ground state.", "The crystal's relaxation began in space group P1 with 42 atoms in the primitive cell, and ended within 0.03 Å of the higher symmetry of space group P2_1."]}, "run_times": {"this_property": ["Our DFT code, r²SCAN DFPT permittivity and Born charges with their ground state (42 atoms, 18 k-points, further k-points of its own for the field's response): 54 s on 16 vCPUs (AMD EPYC).", "Our DFT code, RPA@r²SCAN dielectric matrix at one q-point with its ground state (42 atoms, 2 k-points, 2,465 empty bands, 100 eV screening cutoff): 2.1 min on 16 vCPUs (Intel Xeon).", "Our DFT code, DD-RSH-CAM single point (42 atoms, 12 k-points): 6.5 min on 16 vCPUs (Intel Xeon).", "Our DFT code, DD-RSH-CAM's screened stand-in single point with band energies (42 atoms, 12 k-points, bands at 1 k-point): 6.6 min on 16 vCPUs (Intel Xeon).", "Our DFT code, r²SCAN single point, 2 runs (42 atoms): 22 s (18 k-points) and 73 s (72 k-points) on 16 vCPUs (Intel Xeon).", "Our DFT code, HSE06 single point with band energies (42 atoms, 12 k-points, bands at 1 k-point): 7.6 min on 16 vCPUs (Intel Xeon).", "Our DFT code, r²SCAN single point with band energies (42 atoms, 45 k-points, bands at 4 k-points): 46 s on 16 vCPUs (Intel Xeon).", "Our DFT code, r²SCAN DFPT Γ-point phonons, permittivity and Born charges with their ground state (42 atoms, 18 k-points, further k-points of its own for the field's response): 4.5 min on 16 vCPUs (AMD EPYC).", "pydefect, finite-size charge corrections, 17 runs: 2 to 6 s each on 4 vCPUs, summing to 48 s.", "Its runs, timed or not, include those on the perfect crystal, and the semilocal search for the defect's structures."]}}